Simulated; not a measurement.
{"formula": "KZn(HPO4)(H2PO4)·H2O", "space_group": "P-1", "property": "large polarons", "method": {"name": "r²SCAN, by Fröhlich's model and Feynman's solution of it, from the band masses, the Born charges and the vibrations at Γ", "program": "dft", "known_error": "In our tests on six simple semiconductors and halides, the electrons' coupling lay within 20% of the value that follows from measurements in five (listed by Devreese, arXiv:cond-mat/0004497) and was half of it in CuCl (whose measured phonon we took from memory), and holes, edges of d or f bands and compounds of Pb, Bi or Po weren't tested."}, "notes": ["Masses are in electron masses, at the polar phonons' energy from each band edge, and α is the Fröhlich coupling. The model leaves out short-range forces, which can trap a carrier whatever its α.", "The remaining notes are on the crystal's structure and ground state.", "The gap in r²SCAN is typically 20 to 30% too narrow, by our tests."], "caution": "Some of these results are doubtful; see the notes after them.", "structure": {"cell": {"a": 7.576, "b": 7.809, "c": 7.928, "alpha": 64.64, "beta": 84.81, "gamma": 72.64}, "sites": [["K", "2i", 0.1374, 0.2776, 0.2202], ["Zn", "2i", 0.2595, 0.7321, 0.03], ["H", "2i", 0.1429, 0.7861, 0.4314], ["H", "2i", 0.2034, 0.4209, 0.5703], ["H", "2i", 0.4436, 0.8323, 0.2748], ["H", "2i", 0.4729, 0.7977, 0.542], ["H", "2i", 0.4576, 0.0203, 0.7318], ["P", "2i", 0.0804, 0.1792, 0.7405], ["P", "2i", 0.3799, 0.5488, 0.7452], ["O", "2i", 0.0298, 0.6993, 0.1578], ["O", "2i", 0.0479, 0.9007, 0.3351], ["O", "2i", 0.1615, 0.3122, 0.5608], ["O", "2i", 0.2359, 0.0036, 0.86], ["O", "2i", 0.2594, 0.5655, 0.9068], ["O", "2i", 0.2623, 0.585, 0.5807], ["O", "2i", 0.436, 0.932, 0.3218], ["O", "2i", 0.4747, 0.6546, 0.1865], ["O", "2i", 0.4843, 0.7133, 0.6812]], "relaxed_in": "r²SCAN", "starting_structure": "a measured one from the Crystallography Open Database"}, "values": {"electron_frohlich_coupling": 3.43, "electron_polaron_binding_meV": 193, "electron_polaron_mass_m_e": 1.1, "hole_frohlich_coupling": 15.8, "hole_polaron_binding_meV": null, "hole_polaron_mass_m_e": null, "mean_longitudinal_polar_phonon_meV": 53}, "ground_state": {"method": "r²SCAN", "program": "dft", "energy_above_hull_meV_per_atom": 0, "magnetic_order": "none"}, "notes_on_the_results": {"notes": ["ε∞ is 2.34 and ε₀ is 5.98, and 1/ε∞ − 1/ε₀, as a mean over directions, is 0.259. The longitudinal polar modes that screen most lie between 15 and 166 meV. One mean stands for them only roughly.", "Electrons, at Γ: the conductivity mass is 0.53, and α uses ⟨√m⟩² = 0.53. Summed over the polar modes, α is 3.43, and with a mean phonon of 53 meV the length √(ħ/2mω) is 11.6 Å. The polaron is bound by 193 meV, and its mass is 1.1.", "Holes, at Γ: the conductivity mass is 9.1, and α uses ⟨√m⟩² = 11. Summed over the polar modes, α is 15.81, and with a mean phonon of 54 meV the length √(ħ/2mω) is 2.5 Å. The polaron is bound by 1580 meV, and its mass is 23000. With the band's anisotropy, the coupling is taken to add to the polaron's mass as α = 19.49 would in a round band. By direction and band, the masses run from about 4.7 to 40 or more, so one mass stands for them only roughly. The polaron's binding and mass count as no value, since so strongly coupled a carrier may well trap itself and hop, which a large polaron's model doesn't describe.", "The remaining notes are on the crystal's structure and ground state.", "Learned potentials relaxed some other structures of this formula and put them higher, and DFT didn't calculate them, so one may still be lower."]}, "run_times": {"this_property": ["r²SCAN DFPT Γ-point phonons, permittivity and Born charges with their ground state (36 atoms, 3×3×3 k-mesh, further k-points of its own for the field's response): 3.2 min on 16 vCPUs (Intel Xeon).", "r²SCAN single point with band energies (36 atoms, 3×3×3 k-mesh, bands at 189 k-points): 39 s on 16 vCPUs (Intel Xeon).", "Together these used 62 vCPU-minutes."]}}